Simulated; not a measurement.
{"formula": "RbCu3Se2", "space_group": "P-3m1", "property": "effective masses", "method": {"name": "r²SCAN+rVV10 without spin–orbit coupling or phonons, as the bare bands' conductivity masses, averaged over each edge's carriers at 300 K", "program": "The DFT code and BoltzTraP2 26.3.1", "known_error": "In our tests against HSE06 with spin–orbit coupling, r²SCAN's mean masses were 8% off for the electrons of 12 semiconductors and 13% off for the holes of nine, which were mostly too light."}, "notes": ["A carrier's mass is the harmonic mean over directions.", "The distance to the next band is the least at one k-point, among the states within 0.1 eV of the edge.", "Spin–orbit coupling splits a degenerate valence top, and can make the holes' density-of-states mass lighter.", "The remaining notes are on the crystal's structure and ground state.", "r²SCAN+rVV10 puts Cu's and Ag's filled d levels too high, so such a compound's gap is typically 0.6 to 1.1 eV too narrow, and can close."], "caution": "The crystal's structure or ground state is in some doubt; see the notes after the results.", "structure": {"cell": {"a": 5.224, "c": 6.627}, "sites": [["Rb", "1a", 0, 0, 0], ["Cu", "3f", 0.5, 0, 0.5], ["Se", "2d", "1/3", "2/3", 0.2403]], "relaxed_in": "r²SCAN+rVV10", "starting_structure": "a calculated one, made by putting other elements into a structure from the Materials Project or the Crystallography Open Database and relaxing it with the learned potential PET-OMat"}, "values": {"electron_mass_mₑ": 0.44, "electron_masses_by_direction_mₑ": {"in the ab plane": 0.33, "along c": 1.6}, "electron_density_of_states_mass_mₑ": 0.54, "effective_density_of_conduction_states_at_300_K_per_cm3": 1e+19, "conduction_bottom_at": "Γ", "distance_to_the_next_conduction_band_eV": 0.72, "hole_mass_mₑ": 0.83, "hole_masses_by_direction_mₑ": {"in the ab plane": 0.67, "along c": 1.5}, "hole_density_of_states_mass_mₑ": 1.3, "effective_density_of_valence_states_at_300_K_per_cm3": 3.9e+19, "valence_top_at": "A", "distance_to_the_next_valence_band_eV": 0.0}, "ground_state": {"method": "r²SCAN+rVV10", "program": "dft", "energy_above_hull_meV_per_atom": 76, "magnetic_order": "none"}, "notes_on_the_results": {"notes": ["Two bands meet at the valence top, to within 5 meV.", "The remaining notes are on the crystal's structure and ground state.", "Another structure of this formula, one built by analogy in space group C2/m, lies 46 meV per atom below the crystal."]}, "run_times": {"this_property": ["r²SCAN+rVV10 single point with band energies, 2 runs (6 atoms, 72 k-points): 13 s (bands at 55 k-points) and 18 s (bands at 118 k-points) on 4 vCPUs (Intel Xeon).", "r²SCAN+rVV10 single point with band energies, 3 runs (6 atoms, 72 k-points): from 7 s (bands at 165 k-points) to 10 s (bands at 320 k-points) on 16 vCPUs (Intel Xeon), summing to 24 s.", "BoltzTraP2, band interpolation and Boltzmann transport (6 atoms, 3 bands, 306 irreducible k-points): 5 s on 4 vCPUs (AMD EPYC).", "Together these used 8.8 vCPU-minutes."]}}